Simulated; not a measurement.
{"formula": "NiB4", "space_group": "Cm", "property": "relaxed structure and formation energy", "method": {"name": "r²SCAN", "program": "dft", "known_error": "On alloys and other crystals with few anions or none in our tests, it missed measured formation enthalpies by 0.05 eV per atom and volumes by 1.5% on average. Its competing phases and elements may have used any of our builds. Put on one zero, their energies agreed within 0.13 meV per atom in nine of ten, but about one magnetic run in fifty ended in another state."}, "notes": ["The hull is built from a list of measured and predicted phases of these elements, in the same method. Most of those were relaxed by a learned potential and then loosely by DFT, which in a few left the potential's cell as it was.", "In our tests the cohesive energies of 22 transition metals missed by 0.4 eV per atom on average, and a compound carries its elements' errors in proportion.", "The states at the Fermi level are averaged over about 0.1 eV.", "A label such as B1 counts that element's sites, in the structure's order.", "The formation energy is relative to ferromagnetic fcc Ni and α-rhombohedral B."], "values": {"formation_energy_eV_per_atom": 0.013, "energy_above_hull_meV_per_atom": 112, "cohesive_energy_eV_per_atom": 5.87, "band_gap_eV": 0.0, "states_at_fermi_level_per_eV_per_atom": 0.19, "unenhanced_sommerfeld_coefficient_mJ_per_K2_per_mol_of_atoms": 0.46, "density_g_per_cm3": 4.49, "volume_Å3_per_atom": 7.55, "magnetic_order": "none", "dimensions_of_bonding": 3, "is_polar": true, "nearest_neighbours_Å": {"B–B": 1.63, "Ni–B": 1.97}, "neighbours": {"Ni": "8 B (6 at 1.97 to 2.21 and 2 at 2.52 Å) [1 more B at 2.89 Å]", "B1": "6 B at 1.63 to 1.89 Å and 1 Ni at 1.97 Å", "B2": "5 B at 1.63 to 1.85 Å and 2 Ni at 2.07 Å", "B3": "5 B at 1.74 to 1.85 Å and 2 Ni at 2.11 Å", "B4": "6 B at 1.74 to 1.89 Å and 3 Ni (1 at 2.21 and 2 at 2.52 Å)"}, "shortest_distances_of_other_pairs_Å": {"Ni–Ni": 2.82}, "lowest_mixture_of_other_formulas": [{"formula": "B", "share_of_atoms": 0.65}, {"formula": "Ni4B3", "space_group": "Pnma", "share_of_atoms": 0.35, "formation_energy_eV_per_atom": -0.283, "structure_is_from": "the Materials Project"}], "energy_above_that_mixture_meV_per_atom": 112}, "structure": {"cell": {"a": 5.785, "b": 2.817, "c": 4.697, "beta": 99.72}, "sites": [["Ni", "2a", 0, 0, 0], ["B", "2a", 0.1933, 0, 0.3887], ["B", "2a", 0.3874, 0, 0.6838], ["B", "2a", 0.4915, 0, 0.3318], ["B", "2a", 0.6876, 0, 0.6556]], "relaxed_in": "r²SCAN", "before_relaxation": {"source": "a calculated one from the Alexandria database", "space_group": "Cm", "cell": {"a": 5.8, "b": 2.812, "c": 4.705, "beta": 98.43}, "sites": [["Ni", "2a", 0, 0, 0], ["B", "2a", 0.1921, 0, 0.3899], ["B", "2a", 0.3808, 0, 0.6857], ["B", "2a", 0.4912, 0, 0.3354], ["B", "2a", 0.6816, 0, 0.657]]}}, "notes_on_the_results": {"notes": ["DFT reaches this structure both by itself and after a learned potential has taken the relaxation's first steps. No distortion of lower symmetry was looked for, except any that an order of spins or orbitals brings, so the crystal may be unstable against one.", "Another structure of this formula, one built by analogy in space group Pnnm, lies 55 meV per atom above the crystal.", "No lower state came from starting with parallel spins.", "It has no gap, as the valence and conduction bands overlap, by at least 0.39 eV."]}, "run_times": {"relaxation_and_ground_state": ["The learned potential PET-OMat, first guess at the structure, which DFT may not use (5 atoms): 9 s on 4 vCPUs (AMD EPYC).", "r²SCAN single point, 6 runs (5 atoms): from 8 s (240 k-points, spin-polarised) to 18 s (2,400 k-points) on 4 vCPUs (AMD EPYC), summing to 75 s.", "r²SCAN relaxation (5 atoms, 1,120 k-points, 10 steps): 10 s on 16 vCPUs (AMD EPYC).", "r²SCAN relaxation (5 atoms, 400 k-points, 6 steps): 10 s on 4 vCPUs (AMD EPYC).", "r²SCAN single point with band energies, 3 runs (5 atoms, 1,176 k-points): from 11 s (bands at 1,431 k-points) to 17 s (bands at 2,729 k-points) on 16 vCPUs (AMD EPYC), summing to 44 s.", "r²SCAN single point with band energies (5 atoms, 1,176 k-points, bands at 30 k-points): 13 s on 4 vCPUs (AMD EPYC).", "Together these used 22 vCPU-minutes."]}}